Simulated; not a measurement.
{"formula": "Ni5Pt6", "space_group": "P1", "property": "relaxed structure and formation energy", "method": {"name": "r²SCAN", "program": "dft", "known_error": "On magnetic metals in our tests, it missed measured formation enthalpies by 0.08 eV per atom and volumes by 2% on average. Its competing phases and elements may have used one too. Put on one zero, their energies agreed within 0.13 meV per atom in nine of ten, but about one magnetic run in fifty ended in another state."}, "notes": ["A learned potential took the relaxation's first steps, and DFT finished it. No distortion of lower symmetry was looked for, except any that an order of spins or orbitals brings, so the crystal may be unstable against one.", "The values with spin–orbit coupling rest on a further run, with no atom moved and the spins started along c. All the others leave it out.", "The hull is built from a list of measured and predicted phases of these elements, in the same method. Most of those were relaxed by a learned potential and then loosely by DFT, which in a few left the potential's cell as it was.", "In our tests the cohesive energies of 22 transition metals missed by 0.4 eV per atom on average, and a compound carries its elements' errors in proportion.", "The states at the Fermi level are averaged over about 0.1 eV.", "A label such as Ni1 counts that element's sites, in the structure's order.", "The formation energy is relative to ferromagnetic fcc Ni and fcc Pt.", "Our list of phases has no other structure of this formula, so none was compared.", "r²SCAN can give a metal moments that are too large, or that the real one lacks, and can choose the wrong order."], "values": {"formation_energy_eV_per_atom": -0.082, "energy_above_hull_meV_per_atom": 48, "cohesive_energy_eV_per_atom": 5.3, "band_gap_eV": 0.0, "states_at_fermi_level_per_eV_per_atom": 0.79, "unenhanced_sommerfeld_coefficient_mJ_per_K2_per_mol_of_atoms": 1.85, "density_g_per_cm3": 16.38, "volume_Å3_per_atom": 13.5, "magnetic_order": "ferromagnetic", "kind_of_order_is_decided_in_this_method": true, "net_moment_μB_per_formula_unit": 6.63, "formation_energy_with_spin_orbit_eV_per_atom": -0.074, "band_gap_with_spin_orbit_eV": 0.0, "states_at_fermi_level_with_spin_orbit_per_eV_per_atom": 0.87, "dimensions_of_bonding": 3, "is_polar": true, "nearest_neighbours_Å": {"Ni–Ni": 2.6, "Ni–Pt": 2.6}, "neighbours": {"Ni1 and Ni2": "8 Pt at 2.62 to 2.75 Å and 4 Ni at 2.60 to 2.72 Å [cuboctahedron]", "Ni3": "5 Ni at 2.60 to 2.72 Å and 7 Pt at 2.61 to 2.78 Å [cuboctahedron]", "Ni4": "8 Pt at 2.62 to 2.73 Å and 4 Ni at 2.64 to 2.72 Å [cuboctahedron]", "Ni5": "7 Pt at 2.60 to 2.66 Å and 5 Ni at 2.61 to 2.72 Å [cuboctahedron]", "Pt1, Pt2, Pt5 and Pt6": "6 Ni at 2.60 to 2.78 Å and 6 Pt at 2.64 to 2.79 Å [cuboctahedron]", "Pt3 and Pt4": "7 Ni at 2.61 to 2.73 Å and 5 Pt at 2.65 to 2.78 Å [cuboctahedron]"}, "lowest_mixture_of_other_formulas": [{"formula": "NiPt", "space_group": "P4/mmm", "share_of_atoms": 0.727, "formation_energy_eV_per_atom": -0.132, "structure_is_from": "the Materials Project"}, {"formula": "NiPt2", "space_group": "I4/mmm", "share_of_atoms": 0.273, "formation_energy_eV_per_atom": -0.125, "structure_is_from": "Alexandria"}], "energy_above_that_mixture_meV_per_atom": 48}, "structure": {"cell": {"a": 4.587, "b": 5.988, "c": 6.02, "alpha": 107.52, "beta": 104.83, "gamma": 97.57}, "sites": [["Ni", "1a", 0, 0, 0], ["Ni", "1a", 0.0936, 0.8238, 0.3613], ["Ni", "1a", 0.3593, 0.2673, 0.4498], ["Ni", "1a", 0.7317, 0.5494, 0.9075], ["Ni", "1a", 0.9136, 0.1846, 0.6322], ["Pt", "1a", 0.1878, 0.6267, 0.7243], ["Pt", "1a", 0.2649, 0.4516, 0.0836], ["Pt", "1a", 0.4604, 0.099, 0.8083], ["Pt", "1a", 0.5435, 0.9146, 0.1849], ["Pt", "1a", 0.6535, 0.74, 0.5504], ["Pt", "1a", 0.8241, 0.3625, 0.2752]], "relaxed_in": "r²SCAN", "before_relaxation": {"source": "a calculated one from the Alexandria database", "space_group": "P1", "cell": {"a": 4.646, "b": 6.009, "c": 6.036, "alpha": 107.31, "beta": 104.98, "gamma": 97.33}, "sites": [["Ni", "1a", 0, 0, 0], ["Ni", "1a", 0.0893, 0.826, 0.3603], ["Ni", "1a", 0.3608, 0.2704, 0.4492], ["Ni", "1a", 0.7292, 0.5499, 0.9082], ["Ni", "1a", 0.908, 0.1861, 0.6343], ["Pt", "1a", 0.1832, 0.6318, 0.7256], ["Pt", "1a", 0.2612, 0.4527, 0.0875], ["Pt", "1a", 0.4499, 0.1011, 0.8041], ["Pt", "1a", 0.548, 0.9143, 0.1838], ["Pt", "1a", 0.6452, 0.7372, 0.5518], ["Pt", "1a", 0.8209, 0.3631, 0.274]]}}, "notes_on_the_results": {"notes": ["The relaxed crystal is itself among the listed phases, one from Alexandria."]}, "run_times": {"relaxation_and_ground_state": ["The learned potential PET-OMat, first guess at the structure, which DFT may not use (11 atoms): 7 s on 4 vCPUs (Intel Xeon).", "r²SCAN single point (11 atoms, 80 k-points, spin-polarised): 58 s on 4 vCPUs (AMD EPYC).", "r²SCAN single point, 40 runs: from 17 s (11 atoms, 324 k-points, light settings) to 3.6 min (22 atoms, 324 k-points, spin-polarised) on 16 vCPUs, summing to 67 min.", "r²SCAN relaxation, 3 runs (spin-polarised): from 91 s (11 atoms, 288 k-points, 5 steps) to 4.6 min (22 atoms, 144 k-points, 6 steps) on 16 vCPUs (AMD EPYC), summing to 8.6 min.", "r²SCAN single point, 2 runs (11 atoms, 324 k-points, spin-polarised, light settings): 2.4 to 4.7 min each on 16 vCPUs (AMD EPYC).", "r²SCAN single point, 6 runs (spin-polarised, light settings): from 4.9 min (11 atoms, 324 k-points) to 32 min (22 atoms, 180 k-points) on 32 vCPUs, summing to 64 min.", "r²SCAN single point, with its SCF unconverged, 4 runs (11 atoms, 324 k-points, spin-polarised, light settings): 6.2 to 7.5 min each on 16 vCPUs (AMD EPYC), summing to 27 min.", "r²SCAN single point with band energies, 2 runs (11 atoms, 616 k-points, bands at 352 k-points, spin-polarised): 2.4 to 2.8 min each on 16 vCPUs (AMD EPYC).", "r²SCAN single point with density of states (11 atoms, 140 k-points, 1,120-point k-mesh for the density of states, spin-polarised): 65 s on 16 vCPUs (AMD EPYC).", "r²SCAN+SOC single point with density of states (11 atoms, 140 k-points, 1,120-point k-mesh for the density of states): 22 min on 16 vCPUs (AMD EPYC).", "Together these used 71 vCPU-hours."]}}